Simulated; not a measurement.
{"formula": "BaTm2CuO5", "space_group": "Pnma", "property": "magnetic ground state among collinear orders", "method": {"name": "r²SCAN+U (U = 3 eV on Cu)", "program": "our DFT code", "known_error": "It can choose the wrong order, or give one to a crystal that really has none, and on three antiferromagnets of divalent Cu in our tests, r²SCAN with a U made the strongest coupling 1.3 to 1.9 times the measured one. Its competing phases and elements may have used any of our builds. Put on one zero, their energies agreed within 0.13 meV per atom in nine of ten, but about one magnetic run in fifty ended in another state."}, "notes": ["The moments are spins alone, and a site's is that within a sphere whose radius is about 0.4 of its atom's shortest bond.", "A label such as O2 counts that element's sites, in the structure's order.", "Tm is calculated as trivalent, with its 4f electrons held in the core, so their moment and levels are left out. Its PAW file is pslibrary's, regenerated with an added f projector that was set by agreement with VASP.", "Tm's empty 4f level may really lie below the conduction band, and narrow the gap.", "In our tests on ten oxides and oxychlorides of divalent Cu, the gap in r²SCAN with a U missed measured ones by 0.4 eV on average, and was from 1.0 too narrow to 0.4 too wide."], "caution": "Some of these results are doubtful; see the notes after them.", "values": {"magnetic_order_without_4f_moments": "antiferromagnetic", "kind_of_order_is_decided_in_this_method": true, "net_moment_without_4f_moments_μB_per_formula_unit": 0.0, "site_moments_without_4f_moments_μB": {"Cu": [0.65, -0.65], "O2": [0.08, -0.08], "O3": [0.08, -0.08]}, "list_of_orders": [{"order": "the ground state's order (spins opposed in half of the Cu–Cu pairs at 4.99 Å, all at 5.60 Å, half at 5.63 Å, none at 6.03 Å and all at 7.04 Å)", "energy_meV_per_magnetic_atom": -7.8}, {"order": "spins opposed in half of the Cu–Cu pairs at 4.99 Å, all at 5.60 Å, half at 5.63 Å, none at 6.03 Å and none at 7.04 Å", "energy_meV_per_magnetic_atom": -7.7}, {"order": "spins opposed in none of the Cu–Cu pairs at 4.99 Å, none at 5.60 Å, all at 5.63 Å, all at 6.03 Å and none at 7.04 Å", "energy_meV_per_magnetic_atom": -5.7}, {"order": "spins opposed in half of the Cu–Cu pairs at 4.99 Å, all at 5.60 Å, half at 5.63 Å, half at 6.03 Å and all at 7.04 Å", "energy_meV_per_magnetic_atom": -5.5}, {"order": "spins opposed in all of the Cu–Cu pairs at 4.99 Å, none at 5.60 Å, none at 5.63 Å, all at 6.03 Å and none at 7.04 Å", "energy_meV_per_magnetic_atom": -4.5}, {"order": "parallel spins", "energy_meV_per_magnetic_atom": 0}]}, "structure": {"cell": {"a": 12.016, "b": 5.597, "c": 7.042}, "sites": [["Ba", "4c", 0.0957, 0.25, 0.0706], ["Tm", "4c", 0.212, 0.25, 0.6168], ["Tm", "4c", 0.4261, 0.25, 0.8979], ["Cu", "4c", 0.3398, 0.25, 0.2862], ["O", "4c", 0.3986, 0.25, 0.5855], ["O", "8d", 0.0677, 0.5043, 0.6622], ["O", "8d", 0.2274, 0.0025, 0.3592]], "relaxed_in": "r²SCAN+U (U = 3 eV on Cu)", "starting_structure": "a calculated one from the Materials Project"}, "ground_state": {"method": "r²SCAN+U", "program": "our DFT code", "energy_above_hull_meV_per_atom": 0}, "notes_on_the_results": {"notes": ["By their coarse meshes of k-points, the list's energies can be several meV off.", "Spins are opposed in half of the Cu–Cu pairs at 4.99 Å and in all at 5.60 Å. The spins form alternating (011) layers, 4.4 Å apart.", "This is the lowest state found from 14 collinear starts. The list's distances and energies, per Cu, are from rougher runs with fewer k-points, on the structure relaxed from parallel spins. With the full k-points, and relaxed only where that promised a gain, this state lies 7.8 meV per Cu below parallel spins. Relaxing this order promised next to no gain, so its structure is the one to which the parallel start relaxed. The list leaves out further states, from −5.4 up.", "The electrons with a U may settle in several states, and this is the lowest that a search found in this cell."]}}